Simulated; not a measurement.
{"formula": "La2NiSn6", "space_group": "Amm2", "property": "orbital make-up of the electronic states", "method": {"name": "r²SCAN, with Löwdin's projections of the states", "program": "our DFT code", "known_error": "In our tests on 61 crystals, our DFT code and VASP agreed within 0.05 eV on a centre and 1 point on a share nine times in ten, but another choice of orbitals often changes a share by 10 to 60% of itself, and typically moves a centre by 0.1 eV, or by 0.3 for an early metal's d and 0.7 for a metal's p."}, "notes": ["Our DFT code projects the states on free atoms' orbitals, made orthogonal by Löwdin's method, and our own script averages over energy, so counts and shares are approximate.", "A shell's centre is the mean energy of the middle 80% of its filled states, over all its element's atoms, and its marks are the means around their 10% and 90% points. Its count includes its share of the bonds, so a formally empty shell has one too.", "Energies are from the Fermi level, and states are counted down to −12 eV, or −17 for La 5d, Sn 5s and Sn 5p. A shell may have gaps between its marks, so its centre is a mean and needn't be a level. Weight in a distant band can pull a mark far out, and the centre too.", "Densities of states are of both spins, and are converged to about 5%, except beside narrow peaks and in dips. Those at the Fermi level are averaged over about 0.1 eV, so beside a steep edge they take in its tail.", "The rest of the states lies in shells that aren't named, such as most elements' outer s, or in no orbital, as between the atoms. Most metals' empty p shells aren't projected on, so their neighbours' counts and shares take in part of that weight.", "The d shell of La is wide enough to take in part of the neighbours' states, so its weight in the filled states and at the Fermi level can be too high.", "The f shell of La is empty in the free atom, so its count is mixed in from other states, and its weight in the filled states and at the Fermi level depends much on the projection.", "These states are calculated without spin–orbit coupling, which would split Sn 5p."], "values": {"filled_shells": {"La 5d": {"electrons_per_atom": 2.3, "centre_eV": -2.17, "lower_mark_eV": -6.9, "upper_mark_eV": -0.5}, "La 4f": {"electrons_per_atom": 0.1, "centre_eV": -1.49, "lower_mark_eV": -4.7, "upper_mark_eV": -0.3}, "Ni 3d": {"electrons_per_atom": 8.9, "centre_eV": -1.87, "lower_mark_eV": -3.0, "upper_mark_eV": -0.9}, "Sn 5s": {"electrons_per_atom": 1.4, "centre_eV": -7.3, "lower_mark_eV": -9.5, "upper_mark_eV": -3.7}, "Sn 5p": {"electrons_per_atom": 2.6, "centre_eV": -2.6, "lower_mark_eV": -6.8, "upper_mark_eV": -0.8}}, "states_at_the_fermi_level_per_eV_per_atom": 0.29, "mean_states_per_eV_per_atom_in_ranges_from_the_fermi_level": {"−1.5 to 0 eV": 0.75, "−0.3 to 0 eV": 0.31, "0 to 0.3 eV": 0.34, "0 to 1.5 eV": 0.44}, "shares_at_the_fermi_level_percent": {"Sn 5p": 44, "La 5d": 31, "Ni 3d": 11, "Sn 5s": 6, "La 4f": 5, "the rest": 3}, "states_at_the_fermi_level_per_eV_per_atom_of_its_element": {"La 5d": 0.41, "La 4f": 0.059, "Ni 3d": 0.3, "Sn 5s": 0.026, "Sn 5p": 0.19}}, "structure": {"cell": {"a": 4.496, "b": 4.467, "c": 23.916}, "sites": [["La", "2a", 0, 0, 0], ["La", "2a", 0, 0, 0.3355], ["Ni", "2b", 0.5, 0, 0.5575], ["Sn", "2a", 0, 0, 0.61], ["Sn", "2a", 0, 0, 0.7297], ["Sn", "2b", 0.5, 0, 0.1099], ["Sn", "2b", 0.5, 0, 0.2302], ["Sn", "2b", 0.5, 0, 0.4532], ["Sn", "2b", 0.5, 0, 0.8767]], "relaxed_in": "r²SCAN", "starting_structure": "a calculated one from the Alexandria database"}, "ground_state": {"method": "r²SCAN", "program": "our DFT code", "energy_above_hull_meV_per_atom": 0, "magnetic_order": "none"}, "notes_on_the_results": {"notes": ["Within 1.5 eV of the Fermi level the density of states, per eV and atom and averaged over about 0.1 eV, is highest (1.20) at the lower end of that range. Within 1.5 eV of the Fermi level it is lowest (0.20) at +0.40 eV."]}, "run_times": {"this_property": ["Our DFT code, r²SCAN single point with density of states (9 atoms, 8×8×8 k-mesh, 15×15×15 k-mesh for the density of states): 2.1 min on 16 vCPUs (AMD EPYC)."]}}